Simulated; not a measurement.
{"formula": "Sc3Ru3Ge2Si", "space_group": "P-62m", "property": "electric field gradients and quadrupole couplings", "method": {"name": "r²SCAN", "program": "dft", "known_error": "In our tests on 74 crystals, 83 quadrupole couplings of various elements lay typically 10% from the measured ones, and within 25% four times in five, though small ones can be far off."}, "notes": ["The gradients are for atoms at rest. Vzz is the tensor's principal value of largest size. A coupling is the size of eQVzz/h, for the isotope's tabulated quadrupole moment Q (Stone, IAEA, INDC(NDS)-0833, 2021)."], "caution": "Some of these results are doubtful; see the notes after them.", "values": {"sites": {"Sc": {"Vzz_1e21_V_per_m2": -1.24, "asymmetry": 0.51, "Vzz_axis": "at right angles to c (towards a neighbouring Si)", "isotope": "45Sc", "quadrupole_coupling_size_MHz": 6.61, "highest_NQR_line_MHz": 1.38}, "Ru": {"Vzz_1e21_V_per_m2": 6.85, "asymmetry": 0.28, "isotope": "101Ru", "quadrupole_coupling_size_MHz": 76.2, "highest_NQR_line_MHz": 22.5}, "Ge": {"Vzz_1e21_V_per_m2": 4.57, "asymmetry": 0.0, "isotope": "73Ge", "quadrupole_coupling_size_MHz": 21.7, "highest_NQR_line_MHz": 3.61}, "Si": {"Vzz_1e21_V_per_m2": -0.39, "asymmetry": 0.0}}}, "structure": {"cell": {"a": 6.964, "c": 3.374}, "sites": [["Sc", "3f", 0.3972, 0, 0], ["Ru", "3g", 0.7533, 0, 0.5], ["Ge", "2d", "1/3", "2/3", 0.5], ["Si", "1a", 0, 0, 0]], "relaxed_in": "r²SCAN", "starting_structure": "a calculated one from the Open Quantum Materials Database"}, "ground_state": {"method": "r²SCAN", "program": "dft", "energy_above_hull_meV_per_atom": 0, "magnetic_order": "none"}, "notes_on_the_results": {"notes": ["At Ru, Ge and Si, a coarser mesh of k-points may change the gradient by up to a quarter, or by 0.04 × 10²¹ V/m² where it is small."]}, "run_times": {"this_property": ["r²SCAN single point with electric field gradients (9 atoms, 3,456 k-points): 23 s on 16 vCPUs (AMD EPYC).", "r²SCAN single point with electric field gradients (9 atoms, 1,539 k-points): 29 s on 4 vCPUs (AMD EPYC).", "Together these used 8.1 vCPU-minutes."]}}